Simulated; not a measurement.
{"formula": "TaCo2Zn", "space_group": "Fm-3m", "property": "magnetic ground state among collinear orders", "method": {"name": "r²SCAN", "program": "dft", "known_error": "On metals of V to Ni other than oxides and halides in our tests, it told rightly whether a magnet has a net moment or is an antiferromagnet in 82 of 96, made strong magnets' net moments 14% too large on average, and gave moments to 13 of 22 that have no magnetic order. Its competing phases and elements may have used one too. Put on one zero, their energies agreed within 0.13 meV per atom in nine of ten, but about one magnetic run in fifty ended in another state."}, "notes": ["The moments are spins alone, and a site's is that within a sphere whose radius is about 0.4 of its atom's shortest bond.", "The values with spin–orbit coupling rest on a further run, with no atom moved and the spins started along c. All the others leave it out.", "Plain r²SCAN's moments in the antiferromagnetic metals that we tested were about right where the measured ones are large, but 1 to 2 μB too high where those are about 2 μB or less. Plain r²SCAN also gives moments, small or large, to many metals that have no magnetic order."], "caution": "Some of these results are doubtful; see the notes after them.", "values": {"magnetic_order": "antiferromagnetic", "kind_of_order_is_decided_in_this_method": true, "net_moment_μB_per_formula_unit": 0.0, "site_moments_μB": {"Co": [1.27, -1.27]}, "with_spin_orbit": {"sizes_of_spin_moments_μB": {"Co": 1.27}}, "without_it_on_the_same_k_points": {"sizes_of_spin_moments_μB": {"Co": 1.28}}, "list_of_orders": [{"order": "the ground state's order (spins opposed in 1/3 of the Co–Co pairs at 2.94 Å)", "energy_meV_per_magnetic_atom": -54}, {"order": "parallel spins (0.8 μB on Co)", "energy_meV_per_magnetic_atom": 0}, {"order": "spins opposed in half of the Co–Co pairs at 2.94 Å", "energy_meV_per_magnetic_atom": 10.3}, {"order": "spins opposed in 2/3 of the Co–Co pairs at 2.94 Å (0.9 μB on Co)", "energy_meV_per_magnetic_atom": 51}, {"order": "spins opposed in all of the Co–Co pairs at 2.94 Å (0.6 μB on Co)", "energy_meV_per_magnetic_atom": 132}]}, "structure": {"cell": {"a": 5.904}, "sites": [["Ta", "4a", 0, 0, 0], ["Co", "8c", 0.25, 0.25, 0.25], ["Zn", "4b", 0.5, 0.5, 0.5]], "relaxed_in": "r²SCAN", "starting_structure": "a calculated one from the Materials Project"}, "ground_state": {"method": "r²SCAN", "program": "dft", "energy_above_hull_meV_per_atom": 0}, "notes_on_the_results": {"notes": ["By their coarse meshes of k-points, the list's energies can be several meV off.", "Spins are opposed in 1/3 of the Co–Co pairs at 2.95 Å and in 2/3 at 4.17 Å. The spins form alternating (100) layers, 3.0 Å apart.", "This is the lowest state found from seven collinear starts. The list's distances and energies, per Co, are from rougher runs with fewer k-points, on the structure relaxed from parallel spins. With the two compared states relaxed and with the full k-points, this state lies 72 meV per Co below parallel spins. The list leaves out further states, from +50 up.", "In its magnetic order, a distortion strains the crystal by up to 2.5%, which is averaged out in the structure that is given."]}}